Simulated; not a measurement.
{"formula": "Pt3Ge", "space_group": "Cmcm", "property": "orbital make-up of the electronic states", "method": {"name": "r²SCAN, with Löwdin's projections of the states", "program": "our DFT code", "known_error": "In our tests on 61 crystals, our DFT code and VASP agreed within 0.05 eV on a centre and 1 point on a share nine times in ten, but another choice of orbitals often changes a share by 10 to 60% of itself, and typically moves a centre by 0.1 eV, or by 0.3 for an early metal's d and 0.7 for a metal's p."}, "notes": ["Our DFT code projects the states on free atoms' orbitals, made orthogonal by Löwdin's method, and our own script averages over energy, so counts and shares are approximate.", "A shell's centre is the mean energy of the middle 80% of its filled states, over all its element's atoms, and its marks are the means around their 10% and 90% points. Its count includes its share of the bonds, so a formally empty shell has one too.", "Energies are from the Fermi level, and states are counted down to −12 eV, or −17 for Ge 4s and Ge 4p. A shell may have gaps between its marks, so its centre is a mean and needn't be a level. Weight in a distant band can pull a mark far out, and the centre too.", "Densities of states are of both spins, and are converged to about 5%, except beside narrow peaks and in dips. Those at the Fermi level are averaged over about 0.1 eV, so beside a steep edge they take in its tail.", "The rest of the states lies in shells that aren't named, such as most elements' outer s, or in no orbital, as between the atoms. Most metals' empty p shells aren't projected on, so their neighbours' counts and shares take in part of that weight.", "These states are calculated without spin–orbit coupling, which would split Pt 5d."], "caution": "The crystal's structure or ground state is in some doubt; see the notes after the results.", "structure": {"cell": {"a": 3.94, "b": 16.541, "c": 3.88}, "sites": [["Pt", "4c", 0, 0.0616, 0.25], ["Pt", "4c", 0, 0.4335, 0.25], ["Pt", "4c", 0, 0.8023, 0.25], ["Ge", "4c", 0, 0.6597, 0.25]], "relaxed_in": "r²SCAN", "starting_structure": "a calculated one from the Alexandria database"}, "values": {"filled_shells": {"Pt 5d": {"electrons_per_atom": 9.0, "centre_eV": -3.39, "lower_mark_eV": -6.1, "upper_mark_eV": -1.0}, "Ge 4s": {"electrons_per_atom": 1.4, "centre_eV": -9.83, "lower_mark_eV": -11.5, "upper_mark_eV": -2.7}, "Ge 4p": {"electrons_per_atom": 2.7, "centre_eV": -5.16, "lower_mark_eV": -7.4, "upper_mark_eV": -1.9}}, "states_at_the_fermi_level_per_eV_per_atom": 0.43, "mean_states_per_eV_per_atom_in_ranges_from_the_fermi_level": {"−1.5 to 0 eV": 0.84, "−0.3 to 0 eV": 0.54, "0 to 0.3 eV": 0.35, "0 to 1.5 eV": 0.38}, "shares_at_the_fermi_level_percent": {"Pt 5d": 69, "Ge 4p": 11, "Ge 4s": 7, "the rest": 14}, "states_at_the_fermi_level_per_eV_per_atom_of_its_element": {"Pt 5d": 0.39, "Ge 4s": 0.11, "Ge 4p": 0.18}}, "ground_state": {"method": "r²SCAN", "program": "our DFT code", "energy_above_hull_meV_per_atom": 78, "magnetic_order": "none"}, "notes_on_the_results": {"notes": ["Within 1.5 eV of the Fermi level the density of states, per eV and atom and averaged over about 0.1 eV, is highest (1.22) at the lower end of that range. Within 1.5 eV of the Fermi level it is lowest (0.28) at the upper end of that range.", "The remaining notes are on the crystal's structure and ground state.", "Another structure of this formula, one built by analogy with a form of Pt₃Si, in space group C2/m, lies 76 meV per atom below the crystal.", "Another structure of this formula, one from the Materials Project in space group I4/mcm, lies 65 meV per atom below the crystal."]}, "run_times": {"this_property": ["Our DFT code, r²SCAN single point with density of states (8 atoms, 9×9×9 k-mesh, 17×17×17 k-mesh for the density of states): 52 s on 16 vCPUs (Intel Xeon)."]}}